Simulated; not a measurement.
{"series": "XPS lines: Al in place of the Si on the dangling bonds in a stack of SiO₂ on Si(001)", "what_changes": "the site. The atom with the hole differs too, as each member says", "about": "These values are gathered from the members' own records, and the series may have further members that aren't given here. A pair of members is compared in the methods that have both. The methods disagree on it if two put it in opposite orders, each by more than any stated margin, and it's otherwise too close to tell if one is within that margin. Signs are counted likewise. A percentage is null where the mean size is within the margin. Agreement between methods doesn't show that they're right.", "quantities": [{"quantity": "the added atom's Al 2p binding energy from the valence edge of Si, in eV, with the defect in charge 0", "methods_and_checks": ["XPS binding energies by ΔSCF in VASP 6.6.1, with plane waves to 420 eV and PAW potentials, in the screened hybrid HSE06, the meta-GGA r²SCAN and the GGA PBEsol, each self-consistent. A binding energy is the total energy with one core electron taken from one atom, less the ground state's, with the atoms held. The valence electrons relax about the hole. The hole is spherical and has no spin, and the other core electrons are frozen, so there are no multiplets, spin–orbit splittings, satellites or widths. The structures were relaxed beforehand in our DFT code's HSE06. The runs have the one k-point (¼, ¼, ¼). The electron leaves the cell, and the hole's periodic images are removed by this study's own solution of Komsa and Pasquarello's model, with the layers' calculated optical permittivities. That leaves a lone hole at its nearest interface, with the thick layer on each side going on for ever, and with any layer of under 8.5 Å between them as it is. No layer has free carriers. The defect has the lowest form that a search found near its site, from starts that were built by rule or proposed by learned potentials. It's named as it was built, and its bonds show what it became. Only a few of the added and near atoms have a hole. Most near ones were picked for a bond to an added atom or for the largest change of their potential in our DFT code, so they aren't typical. Each charge has the spin that a search for lower electronic states found in our DFT code, and keeps it with the hole. Of the charges that stayed at the defect, those given are up to three that HSE06 has lowest as the Fermi level crosses the gap of Si, with the one at its top, and the neutral one of a bare O vacancy. None under −4 was tried, and those over +4 only for some impurities and added protons. The defect's own images are removed by that model too, with static permittivities, and its cell is lined up with the clean stack at the far atoms. Each binding energy is calculated as a difference from the same line in a gas, and put on an absolute scale by the measured Al 2p at 79.33 eV in Al(C₅H₇O₂)₃ (as given in Schaaf, Lawrence Berkeley Laboratory preprint LBL-4176, 1975, on an old scale that is probably about 0.2 eV low). A shift uses no measured value. The valence edge of Si is its bulk's, at the layer's middle in the clean stack, in each functional's own bands, and a crystal's includes spin–orbit coupling. Its distance from this cell's last filled level is our DFT code's, with r²SCAN's for PBEsol. A measurement from the Fermi level is higher by that level's height over the edge. Against measurements, this study's HSE06 values (r²SCAN's at metals) were off on average by 0.32 eV (28.4%) in 55 shifts of atoms at interfaces or defects (with the right sign in 50 of the 51 of 0.3 eV or more), 0.33 eV (12.1%) in 16 shifts between layers (with the right sign in 16 of the 16 of 0.3 eV or more) and 0.42 eV (42% of a typical shift of 1 eV) in 38 lines counted from another element's or from a metal's Fermi level. Our marks are 25% with nine right signs in ten for each of the first two groups, and 0.5 eV for the third. By those, the first misses. Without GeO₂'s values, whose miss led us to change Ge's PAW file, the first group was 0.29 eV (26.6%) off, and the first misses. 49 more measured values have no calculated one. A measured peak's assignment to a bonding is itself often inferred, and some were measured on another shell, as Ga's and Ge's 3d. As a test of the frozen core, HSE06's shifts between gas molecules were set against all-electron ΔSCF in PySCF: Al 2p was, on average over 2 shifts, 0.15 eV (12%) off. Each value is one atom's, in one small model, and atoms of one bonding differ by a few tenths of an eV in a glass. The core is frozen but for the hole."], "members": [{"member": "a dangling bond on Si, backed by three O, with Al in place of the Si (built at H139 and Si138), 3.2 Å into the amorphous SiO₂ from interface 1: Al259, added, with bonds to three O", "HSE06": 75.32}, {"member": "a dangling bond on Si, backed by three Si (a model of the Pb1 centre), with Al in place of the Si (built at H136 and Si7), 0.8 Å into the Si from interface 2: Al259, added, with bonds to three Si", "HSE06": 72.98}]}, {"quantity": "the change that the defect makes in an atom's O 1s binding energy, in eV, with the defect in charge 0", "methods_and_checks": ["XPS binding energies by ΔSCF in VASP 6.6.1, with plane waves to 420 eV and PAW potentials, in the screened hybrid HSE06, the meta-GGA r²SCAN and the GGA PBEsol, each self-consistent. A binding energy is the total energy with one core electron taken from one atom, less the ground state's, with the atoms held. The valence electrons relax about the hole. The hole is spherical and has no spin, and the other core electrons are frozen, so there are no multiplets, spin–orbit splittings, satellites or widths. The structures were relaxed beforehand in our DFT code's HSE06. The runs have the one k-point (¼, ¼, ¼). The electron leaves the cell, and the hole's periodic images are removed by this study's own solution of Komsa and Pasquarello's model, with the layers' calculated optical permittivities. That leaves a lone hole at its nearest interface, with the thick layer on each side going on for ever, and with any layer of under 8.5 Å between them as it is. No layer has free carriers. The defect has the lowest form that a search found near its site, from starts that were built by rule or proposed by learned potentials. It's named as it was built, and its bonds show what it became. Only a few of the added and near atoms have a hole. Most near ones were picked for a bond to an added atom or for the largest change of their potential in our DFT code, so they aren't typical. Each charge has the spin that a search for lower electronic states found in our DFT code, and keeps it with the hole. Of the charges that stayed at the defect, those given are up to three that HSE06 has lowest as the Fermi level crosses the gap of Si, with the one at its top, and the neutral one of a bare O vacancy. None under −4 was tried, and those over +4 only for some impurities and added protons. The defect's own images are removed by that model too, with static permittivities, and its cell is lined up with the clean stack at the far atoms. Each binding energy is calculated as a difference from the same line in a gas, and put on an absolute scale by the measured O 1s at 539.9 eV in H₂O (as given in Huang, J. Chem. Theory Comput., 20, 7990, 2024). A shift uses no measured value. The valence edge of Si is its bulk's, at the layer's middle in the clean stack, in each functional's own bands, and a crystal's includes spin–orbit coupling. Its distance from this cell's last filled level is our DFT code's, with r²SCAN's for PBEsol. A measurement from the Fermi level is higher by that level's height over the edge. Against measurements, this study's HSE06 values (r²SCAN's at metals) were off on average by 0.32 eV (28.4%) in 55 shifts of atoms at interfaces or defects (with the right sign in 50 of the 51 of 0.3 eV or more), 0.33 eV (12.1%) in 16 shifts between layers (with the right sign in 16 of the 16 of 0.3 eV or more) and 0.42 eV (42% of a typical shift of 1 eV) in 38 lines counted from another element's or from a metal's Fermi level. Our marks are 25% with nine right signs in ten for each of the first two groups, and 0.5 eV for the third. By those, the first misses. Without GeO₂'s values, whose miss led us to change Ge's PAW file, the first group was 0.29 eV (26.6%) off, and the first misses. 49 more measured values have no calculated one. A measured peak's assignment to a bonding is itself often inferred, and some were measured on another shell, as Ga's and Ge's 3d. Of the shifts in the first two groups, O's 12 were 0.50 eV (32.1%) off. As a test of the frozen core, HSE06's shifts between gas molecules were set against all-electron ΔSCF in PySCF: O 1s was, on average over 15 shifts, 0.02 eV (1%) off. Each value is one atom's, in one small model, and atoms of one bonding differ by a few tenths of an eV in a glass. The core is frozen but for the hole."], "members": [{"member": "a dangling bond on Si, backed by three O, with Al in place of the Si (built at H139 and Si138), 3.2 Å into the amorphous SiO₂ from interface 1: O177, bonded to the added Al, with bonds to one Al and one Si", "HSE06": -0.43, "r²SCAN": -0.45, "PBEsol": -0.43}, {"member": "a dangling bond on Si, backed by three O, with Al in place of the Si (built at H139 and Si138), 3.2 Å into the amorphous SiO₂ from interface 1: O241, bonded to the added Al, with bonds to one Al and one Si", "HSE06": -0.34, "r²SCAN": -0.36, "PBEsol": -0.34}, {"member": "a dangling bond on Si, backed by three Si (a model of the Pb1 centre), with Al in place of the Si (built at H136 and Si7), 0.8 Å into the Si from interface 2: O191, 3.6 Å from the defect's centre, with bonds to two Si", "HSE06": 0.09, "r²SCAN": 0.07, "PBEsol": 0.06}], "agreement": {"margin": 0.1, "all methods": {"on_each_member's_sign": {"agree": 2, "disagree": 0, "too_close_to_tell": 1}, "on_each_pair's_order": {"agree": 2, "disagree": 0, "too_close_to_tell": 1}}, "r²SCAN against HSE06": {"on_each_member's_sign": {"agree": 2, "disagree": 0, "too_close_to_tell": 1}, "on_each_pair's_order": {"agree": 2, "disagree": 0, "too_close_to_tell": 1}, "mean_difference": -0.02, "mean_absolute_difference_as_percent_of_the_mean_size": 7.0, "mean_absolute_difference_in_changes_between_members_as_percent_of_their_mean_size": 0.0}, "PBEsol against HSE06": {"on_each_member's_sign": {"agree": 2, "disagree": 0, "too_close_to_tell": 1}, "on_each_pair's_order": {"agree": 2, "disagree": 0, "too_close_to_tell": 1}, "mean_difference": -0.01, "mean_absolute_difference_as_percent_of_the_mean_size": 3.5, "mean_absolute_difference_in_changes_between_members_as_percent_of_their_mean_size": 5.8}}}]}